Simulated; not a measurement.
{"material": "PtGe₂ on c-BN(001)", "family": "contacts to nitride semiconductors", "design": {"semiconductor": "c-BN", "face": "(001)", "contact": "PtGe2"}, "name": "PtGe₂ on c-BN(001)", "semiconductor": "c-BN", "semiconductor_face": "(001)", "contact": "PtGe2", "contact_structure": "CaCl₂ type", "contact_space_group": "Pnnm", "spin": "none, so any magnetic order is left out", "terminating_element": null, "segregated_element": null, "method": "Periodic cells of alternating semiconductor and contact, each with two interfaces and its own orientation of the contact, which takes the strain. The learned potential PET-MAD chose each cell's endings and arrangement. Our DFT code then relaxed all but the semiconductor's middle in r²SCAN (PAW, 480 eV). A barrier joins r²SCAN's Fermi level to the bulk's HSE06 band edges through the electrostatic potential in that middle, with spin–orbit coupling in the valence edge. It and the interface energy are means of the cell's two interfaces. The interface energy is against the bulk semiconductor and the strained contact, whose strain energy is the learned potential's, at the chemical potentials given, which are in the middle of any range that is left free, and against the pure element for any added atoms. That with no reservoir has each cell at the potentials that favour it least, of those that the two crystals allow. A relaxation has settled once its forces are under 0.12 eV/Å and the next step promises under 0.03 eV, or once they are under 0.35 eV/Å and two steps have gained under 0.03 eV.", "check_against_measurements": {"summary": "This method failed its comparison with measurements on such contacts. Against published electron barriers of 13 contacts on GaN and AlN, it was 1.16 eV off (root mean square), though studies of n-type and p-type layers differ by more than that among themselves. Within one study, the difference between two contacts was 1.00 eV off, which is worse than the 0.42 eV of predicting none. AlGaN₂, BN, most compounds and interface energies are unchecked. That comparison came before the search was made to favour stoichiometric faces, and a rerun of most of its cases was still worse than predicting none. The calculated gaps of GaN and AlN are 3.15 and 5.61 eV, against a measured 3.43 (Liu et al., MRS Proceedings) and 6.02 (Physical Review B 82, 075208, 2010). So these values are this method's, and aren't known to be a real contact's.", "properties": {}}, "notes": ["with one cell, the barrier is that of the arrangement found, and another search could give a different one", "every interface is clean and at 0 K; the search lets the outer 3 to 4 Å of each crystal mix, which for a reactive metal can take up most or all of the contact, as that may be only 11 Å thick", "the search is short and can miss the lowest arrangement, and the barriers have no image lowering or band bending", "the k-mesh is shifted to leave out the zone's centre, so states at a band's very edge aren't sampled; a negative barrier means that the Fermi level lies in the band, and its size is rough", "VASP supplied the band edges' small steps from the k-mesh to the true extrema, and the spin–orbit shift", "in choosing the cells, any more or less N than a stoichiometric face has was priced at whichever end of the semiconductor's range of chemical potentials favours it least"], "electron_barrier_eV": 2.92, "hole_barrier_eV": 2.86, "hse06_band_gap_eV": 5.78, "interface_energy_J_per_m2": 4.55, "interface_energy_with_no_reservoir_J_per_m2": 4.94, "values_are": "means over the cells", "cells_without_a_result": 0, "barrier_standard_error_eV": 0.3, "barrier_standard_error_is": "from the difference between a cell's two interfaces", "chemical_potentials_against_the_elements_eV": {"B": -1.32, "N": -1.32, "Pt": -0.49, "Ge": -0.24}, "cells": [{"contact_face": "(010)", "contact_strains_percent": [-0.8, -3.8], "area_angstrom2": 32.6, "formula": "B51Ge17N50Pt8", "electron_barrier_eV": 2.92, "hole_barrier_eV": 2.86, "interface_energy_J_per_m2": 4.55, "rough_electron_barriers_at_the_semiconductors_upper_and_lower_faces_from_the_field_in_its_middle_eV": [2.63, 3.22], "k_mesh": [6, 6, 1], "largest_force_eV_per_angstrom": 0.184, "relaxation_settled": true, "thickest_mixed_layer_angstrom": 0.0, "contact_atoms": 25, "contact_atoms_over_3.6_angstrom_from_the_semiconductors": 14, "structure_from_the_learned_potential": {"lattice_angstrom": [[2.555, 5.11, 0.0], [-5.11, 2.555, 0.0], [-1.216, -0.141, 32.001]], "species": ["Ge", "Ge", "Pt", "Ge", "Pt", "Ge", "Ge", "B", "B", "B", "N", "N", "N", "N", "N", "B", "B", "B", "B", "B", "N", "N", "N", "N", "N", "B", "B", "B", "B", "B", "N", "N", "N", "N", "N", "B", "B", "B", "B", "B", "N", "N", "N", "N", "N", "B", "B", "B", "B", "B", "N", "N", "N", "N", "N", "B", "B", "B", "B", "B", "N", "N", "N", "N", "N", "B", "B", "B", "B", "B", "N", "N", "N", "N", "N", "B", "B", "B", "B", "B", "N", "N", "N", "N", "N", "B", "B", "B", "B", "B", "N", "N", "N", "N", "N", "B", "B", "B", "B", "B", "N", "N", "N", "N", "N", "B", "B", "B", "Ge", "Ge", "Ge", "Pt", "Pt", "Ge", "Ge", "Ge", "Pt", "Pt", "Ge", "Ge", "Ge", "Ge", "Pt", "Pt", "Ge", "Ge"], "cartesian_positions_angstrom": [[1.414, 4.82, -12.506], [-1.178, 5.939, -12.298], [0.338, 1.158, -11.095], [0.34, 3.552, -10.743], [-2.123, 3.873, -10.785], [-1.598, 6.401, -9.564], [-1.543, 1.284, -9.59], [-3.733, 3.854, -9.077], [1.383, 3.802, -8.968], [-1.416, 3.842, -8.864], [-3.813, 5.091, -8.15], [1.283, 5.042, -8.128], [-1.268, 2.585, -8.119], [-3.831, 2.649, -8.137], [-1.271, 5.045, -8.069], [0.006, 0.024, -7.239], [-2.57, 2.553, -7.226], [0.006, 2.538, -7.218], [0.012, 5.092, -7.225], [-2.543, 5.104, -7.185], [0.001, 6.382, -6.336], [-2.546, 6.393, -6.322], [-0.004, 1.277, -6.32], [0.015, 3.816, -6.32], [-2.561, 3.824, -6.3], [-1.271, 6.387, -5.414], [-1.279, 1.273, -5.417], [1.282, 3.829, -5.415], [-3.834, 3.829, -5.403], [-1.267, 3.823, -5.412], [-3.831, 2.552, -4.51], [-1.273, 5.103, -4.517], [1.275, 5.103, -4.518], [-3.831, 5.109, -4.514], [-1.277, 2.548, -4.516], [0.002, 5.11, -3.608], [-2.55, 2.556, -3.606], [-2.554, 5.11, -3.61], [-0.001, 0.0, -3.611], [0.003, 2.556, -3.609], [0.0, 6.387, -2.71], [-2.555, 3.832, -2.71], [-2.555, 6.387, -2.71], [0.0, 1.278, -2.71], [0.0, 3.832, -2.71], [1.278, 3.832, -1.807], [-1.278, 1.278, -1.807], [-1.278, 3.832, -1.807], [-1.278, 6.387, -1.807], [-3.832, 3.832, -1.807], [1.278, 5.11, -0.903], [-1.278, 2.555, -0.903], [-1.278, 5.11, -0.903], [-3.832, 2.555, -0.903], [-3.832, 5.11, -0.903], [-2.555, 5.11, 0.0], [0.0, 0.0, 0.0], [0.0, 2.555, 0.0], [0.0, 5.11, 0.0], [-2.555, 2.555, 0.0], [-2.555, 6.387, 0.903], [0.0, 1.278, 0.903], [0.0, 3.832, 0.903], [0.0, 6.387, 0.903], [-2.555, 3.832, 0.903], [-1.278, 3.832, 1.807], [-1.278, 6.387, 1.807], [-3.832, 3.832, 1.807], [1.278, 3.832, 1.807], [-1.278, 1.278, 1.807], [-1.278, 5.11, 2.71], [-3.832, 2.555, 2.71], [-3.832, 5.11, 2.71], [1.278, 5.11, 2.71], [-1.278, 2.555, 2.71], [0.001, 2.553, 3.605], [0.001, 5.112, 3.607], [-2.554, 2.553, 3.603], [-2.554, 5.111, 3.604], [0.001, -0.004, 3.608], [0.0, 6.39, 4.509], [-2.56, 3.832, 4.506], [-0.002, 3.83, 4.507], [-2.557, 6.384, 4.513], [0.001, 1.275, 4.508], [-1.282, 3.828, 5.398], [-1.276, 6.39, 5.4], [1.275, 3.823, 5.403], [-1.275, 1.278, 5.399], [-3.832, 3.832, 5.407], [1.278, 5.1, 6.297], [-1.273, 2.556, 6.309], [-3.819, 2.559, 6.315], [-1.293, 5.112, 6.307], [1.272, 2.544, 6.326], [-0.025, 5.121, 7.163], [-5.086, 2.546, 7.189], [-0.004, 2.532, 7.214], [-2.537, 2.545, 7.211], [-2.564, 5.122, 7.22], [-2.52, 1.269, 8.076], [-2.608, 6.401, 8.099], [-0.039, 1.268, 8.109], [-0.011, 3.831, 8.14], [-2.473, 3.825, 8.139], [-1.293, 0.909, 8.803], [-1.243, 3.905, 8.951], [1.272, 4.091, 8.961], [-1.322, 6.485, 9.576], [-3.794, 3.805, 9.594], [1.12, 5.542, 10.825], [-1.174, 4.513, 10.957], [1.371, 3.167, 11.018], [-0.728, 2.358, 12.17], [-0.931, 5.31, 13.406], [1.759, 3.914, 13.468], [-3.845, 2.488, 14.479], [-1.28, 1.234, 14.307], [0.884, 2.304, 15.196], [-1.714, 3.647, 15.124], [-1.692, 6.84, 16.832], [0.876, 5.468, 16.574], [1.234, 3.097, 17.555], [-1.264, 4.416, 17.452], [-3.365, 3.316, 18.663], [-0.888, 1.915, 18.391]]}, "structure_relaxed_in_r2scan": {"lattice_angstrom": [[2.555, 5.11, 0.0], [-5.11, 2.555, 0.0], [-1.121, -0.299, 32.09]], "species": ["Ge", "Ge", "Pt", "Ge", "Pt", "Ge", "Ge", "B", "B", "B", "N", "N", "N", "N", "N", "B", "B", "B", "B", "B", "N", "N", "N", "N", "N", "B", "B", "B", "B", "B", "N", "N", "N", "N", "N", "B", "B", "B", "B", "B", "N", "N", "N", "N", "N", "B", "B", "B", "B", "B", "N", "N", "N", "N", "N", "B", "B", "B", "B", "B", "N", "N", "N", "N", "N", "B", "B", "B", "B", "B", "N", "N", "N", "N", "N", "B", "B", "B", "B", "B", "N", "N", "N", "N", "N", "B", "B", "B", "B", "B", "N", "N", "N", "N", "N", "B", "B", "B", "B", "B", "N", "N", "N", "N", "N", "B", "B", "B", "Ge", "Ge", "Ge", "Pt", "Pt", "Ge", "Ge", "Ge", "Pt", "Pt", "Ge", "Ge", "Ge", "Ge", "Pt", "Pt", "Ge", "Ge"], "cartesian_positions_angstrom": [[1.318, 4.825, -12.587], [-1.287, 5.872, -12.437], [0.272, 1.207, -11.221], [0.23, 3.617, -10.768], [-2.228, 3.969, -10.712], [-1.531, 6.378, -9.544], [-1.518, 1.265, -9.582], [-3.715, 3.863, -9.068], [1.374, 3.809, -8.987], [-1.415, 3.849, -8.859], [-3.821, 5.1, -8.154], [1.271, 5.045, -8.128], [-1.284, 2.591, -8.121], [-3.844, 2.658, -8.139], [-1.27, 5.057, -8.059], [-0.002, 0.032, -7.249], [-2.581, 2.558, -7.231], [-0.003, 2.549, -7.235], [0.007, 5.095, -7.218], [-2.551, 5.104, -7.194], [-0.002, 6.389, -6.332], [-2.55, 6.394, -6.328], [-0.01, 1.288, -6.325], [0.007, 3.82, -6.31], [-2.564, 3.829, -6.299], [-1.279, 6.389, -5.425], [-1.282, 1.281, -5.425], [1.281, 3.836, -5.418], [-3.84, 3.831, -5.413], [-1.278, 3.829, -5.411], [-3.834, 2.553, -4.514], [-1.278, 5.112, -4.515], [1.275, 5.114, -4.513], [-3.834, 5.111, -4.514], [-1.279, 2.552, -4.514], [-0.003, 5.111, -3.615], [-2.555, 2.555, -3.614], [-2.558, 5.11, -3.614], [-0.0, -0.0, -3.615], [-0.001, 2.555, -3.613], [0.0, 6.387, -2.71], [-2.555, 3.832, -2.71], [-2.555, 6.387, -2.71], [0.0, 1.278, -2.71], [0.0, 3.832, -2.71], [1.278, 3.832, -1.807], [-1.278, 1.278, -1.807], [-1.278, 3.832, -1.807], [-1.278, 6.387, -1.807], [-3.832, 3.832, -1.807], [1.278, 5.11, -0.903], [-1.278, 2.555, -0.903], [-1.278, 5.11, -0.903], [-3.832, 2.555, -0.903], [-3.832, 5.11, -0.903], [-2.555, 5.11, 0.0], [0.0, 0.0, 0.0], [0.0, 2.555, 0.0], [0.0, 5.11, 0.0], [-2.555, 2.555, 0.0], [-2.555, 6.387, 0.903], [0.0, 1.278, 0.903], [0.0, 3.832, 0.903], [0.0, 6.387, 0.903], [-2.555, 3.832, 0.903], [-1.278, 3.832, 1.807], [-1.278, 6.387, 1.807], [-3.832, 3.832, 1.807], [1.278, 3.832, 1.807], [-1.278, 1.278, 1.807], [-1.278, 5.11, 2.71], [-3.832, 2.555, 2.71], [-3.832, 5.11, 2.71], [1.278, 5.11, 2.71], [-1.278, 2.555, 2.71], [0.0, 2.55, 3.608], [0.0, 5.112, 3.611], [-2.556, 2.557, 3.61], [-2.555, 5.108, 3.61], [0.0, -0.001, 3.61], [-0.002, 6.391, 4.515], [-2.557, 3.832, 4.517], [0.002, 3.829, 4.508], [-2.555, 6.385, 4.514], [-0.001, 1.274, 4.514], [-1.276, 3.831, 5.407], [-1.28, 6.392, 5.414], [1.277, 3.826, 5.413], [-1.277, 1.276, 5.41], [-3.834, 3.83, 5.418], [1.269, 5.101, 6.308], [-1.27, 2.56, 6.309], [-3.824, 2.558, 6.327], [-1.29, 5.114, 6.314], [1.279, 2.544, 6.332], [-0.026, 5.114, 7.195], [-5.101, 2.547, 7.217], [0.001, 2.542, 7.222], [-2.539, 2.555, 7.222], [-2.558, 5.109, 7.241], [-2.528, 1.277, 8.077], [-2.623, 6.392, 8.123], [-0.039, 1.277, 8.116], [-0.01, 3.828, 8.149], [-2.465, 3.825, 8.143], [-1.3, 1.07, 8.846], [-1.243, 3.862, 8.994], [1.258, 3.95, 8.988], [-1.324, 6.466, 9.61], [-3.762, 3.784, 9.613], [1.13, 5.512, 10.768], [-1.17, 4.475, 10.978], [1.354, 3.131, 11.042], [-0.741, 2.292, 12.183], [-0.884, 5.201, 13.447], [1.734, 3.847, 13.493], [-3.883, 2.38, 14.485], [-1.282, 1.147, 14.33], [0.873, 2.222, 15.184], [-1.724, 3.519, 15.135], [-1.683, 6.764, 16.9], [0.802, 5.347, 16.592], [1.191, 2.978, 17.566], [-1.311, 4.304, 17.447], [-3.995, 3.275, 18.985], [-1.169, 1.914, 18.327]]}}], "notes_on_the_results": {"notes": ["the search could add or remove atoms at the chemical potentials given, as if from a reservoir, and the interface energy includes what that gained; had the two crystals been their only source, with pure elements left over, the same cells would give 4.94 J/m², or less if those elements reacted in turn"]}, "run_times": ["structure search with the learned potential PET-MAD (126 atoms): 812 s on 16 vCPUs (AMD EPYC).", "r²SCAN relaxation in our DFT code (126 atoms): 164 s on 16 vCPUs (Intel Xeon).", "r²SCAN single point in our DFT code (126 atoms): 324 s on 16 vCPUs (AMD EPYC)."]}